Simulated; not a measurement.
{"material": "amorphous SiO₂/largely crystalline HfO₂ with an oxide layer of 75% Sr and 25% Te", "family": "dipole layers between amorphous silica and largely crystalline hafnia", "design": {"dopant": "Te", "codopant": "Sr", "share": 75}, "added_cations_1e14_per_cm2": {"Sr": 5.44, "Te": 1.81}, "method": "Learned potentials made this structure. NEP89 quenched the two films, and PET-MAD relaxed them, and then, with every mass set to 25 u, melted the middle of the stack at 5000 K, held it at 3200 K for 4.5 ps, cooled it to 1400 K in 9 ps and then to 100 K, and relaxed it. r²SCAN at 500 eV (PAW, Γ point, dipole correction) then relaxed it for up to 12 steps, towards 0.12 eV/Å. Atoms tagged 0 stayed where the potentials put them, and those tagged 2 moved as one body. The undoped stacks' and crystalline oxides' values were calculated beforehand in the DFT code, with the same PAW files. A threshold shift is the vacuum step of a blank, which is the same stack with a layer of HfO₂, less this stack's.", "check_against_measurements": "This method missed its check: for six elements, differences between mean shifts were 0.32 V off, where 0.25 was allowed and predicting no change gives 0.44. That supports a large change's direction, and not its size. The other quantities are unchecked. Measured with Sr alone, in other stacks: the most negative of five caps of unknown dose (Kirsch et al., Applied Physics Letters, 2008), whose shifts were 0.25 to 0.6 V in size (Sivasubramani et al., VLSI Symposium 2007). No measured shift was compared for Te.", "limits": "There is no silicon channel, gate metal or fixed charge, and the layer was put at the interface by hand. The potentials have no explicit long-range electrostatics. PET-MAD's energies favour large dipoles more than r²SCAN's do, so it probably exaggerates differences between layers. The slab's free faces can set its gap. The melt's height is fixed by an assumed volume for each oxide, which the added thickness mostly repeats.", "note": "This is one small glass. Its step scatters from glass to glass by 0.6 to 1.2 V, depending on the layer, so only the mean of many is a prediction. A state's shares are as the DFT code divides it among the atoms, and another division would give other shares.", "zero_of_the_shifts": "The blank only adds HfO₂ to HfO₂, which should shift nothing, yet its vacuum step lies 0.26 ± 0.05 V from that of the stack with no layer, for an unknown cause. So the zero of these shifts is unsure by about that much, and those from the blank were mostly more negative than the measured ones.", "threshold_shift_of_all_cells_V": {"mean": -1.175, "standard_error": 0.09, "cells": 128, "mean_from_the_stack_with_no_layer": -0.911}, "r2SCAN": {"vacuum_step_hafnia_less_silica_eV": 1.399, "slab_gap_eV": 2.838, "highest_filled_state_shares": {"Si": 0.0, "O": 0.95, "Hf": 0.05, "Sr": 0.0, "Te": 0.0}, "lowest_empty_state_shares": {"Si": 0.2, "O": 0.7, "Hf": 0.0, "Sr": 0.07, "Te": 0.02}, "threshold_shift_V": -2.873, "largest_force_left_eV_per_angstrom": 0.115, "dopants": {"Sr": {"effective_coordination_number": 4.72, "oxygen_bond_angstrom": 2.484, "share_of_its_oxygens_on_Si": 0.28, "share_of_its_oxygens_on_Hf": 0.72}, "Te": {"effective_coordination_number": 3.03, "oxygen_bond_angstrom": 1.884, "share_of_its_oxygens_on_Si": 0.0, "share_of_its_oxygens_on_Hf": 0.83}}, "Si_O_Si_bridges": 46, "oxygens_on_one_Si": 4, "O_O_bonds": 0}, "structure_from_the_learned_potentials": {"cell_angstrom": [10.5, 10.5, 29.0], "elements": "Si Si O O O O O Si O O Si O O O Si O O O Si O O Si Si O O O O Si O O O O Si O Si O Si O Si O O O O O Si O Si Si Si O O Si Si O O O O O O Si O O O O O Si O Si Si O Si O O O O Hf O Hf Hf Hf O O O O O O Hf Hf Hf O O O Hf Hf Hf O O O O O Hf O O O O Hf Hf O O Hf O Hf O O O Hf Hf O O O Hf Hf O O Hf O Hf Hf O Hf O Hf O O O O O O O O O O O O O O Sr O O O Te Sr Sr Sr Sr Te O O O O Sr O", "tags": "000111010100000011001001000110110001111011011111100000000101101100010110222122122112112112122112112122221111222212121212121111222122111111112222111111111111111111", "positions_angstrom": [[7.484, 8.54, 6.027], [7.099, 0.85, 6.016], [1.597, 6.34, 5.685], [6.578, 2.653, 10.67], [5.365, 4.757, 11.872], [8.191, 9.347, 11.192], [4.735, 9.194, 8.694], [1.724, 8.891, 11.44], [6.748, 2.186, 5.15], [0.226, 8.701, 10.805], [2.865, 2.581, 6.152], [6.34, 3.605, 7.26], [8.898, 7.745, 6.074], [1.711, 3.65, 5.716], [1.023, 4.974, 6.327], [5.766, 0.5, 6.916], [2.805, 5.094, 12.237], [9.78, 7.791, 14.434], [5.43, 6.338, 5.791], [4.28, 2.982, 5.512], [10.108, 0.707, 10.969], [6.027, 9.98, 8.166], [9.657, 0.68, 7.846], [10.277, 3.142, 11.174], [5.428, 6.012, 7.406], [2.886, 7.628, 7.642], [1.308, 4.886, 7.929], [3.867, 3.932, 11.775], [1.58, 6.117, 10.154], [9.919, 5.189, 6.135], [6.66, 0.326, 9.379], [0.071, 5.483, 12.24], [6.574, 5.019, 8.043], [10.076, 2.051, 8.64], [5.82, 3.424, 5.719], [1.81, 1.928, 9.991], [9.556, 9.768, 10.474], [3.903, 2.599, 12.549], [1.559, 6.014, 11.786], [6.456, 7.503, 5.361], [4.377, 1.355, 9.83], [9.716, 5.165, 9.742], [7.07, 8.876, 7.575], [1.974, 7.48, 12.283], [6.64, 4.204, 11.018], [6.467, 5.081, 9.648], [9.629, 4.594, 11.242], [5.856, 1.195, 10.497], [7.032, 9.621, 12.34], [3.097, 2.569, 7.752], [2.08, 8.963, 5.556], [1.762, 10.338, 6.386], [2.645, 7.499, 6.037], [8.332, 1.097, 7.036], [2.472, 10.2, 7.83], [7.482, 9.965, 5.216], [10.321, 6.966, 8.086], [2.759, 8.66, 10.108], [4.007, 6.961, 5.348], [0.513, 5.813, 8.99], [6.066, 0.4, 11.876], [2.395, 1.121, 5.632], [9.412, 9.946, 8.864], [3.645, 3.809, 10.125], [0.201, 0.15, 6.716], [9.241, 6.435, 6.964], [7.943, 5.784, 7.656], [0.214, 1.959, 10.165], [3.154, 8.936, 8.564], [7.772, 10.032, 13.715], [3.223, 2.414, 9.368], [5.884, 4.93, 5.063], [5.601, 4.187, 21.92], [5.604, 7.688, 21.914], [8.129, 0.694, 22.114], [0.397, 7.459, 19.718], [8.126, 7.692, 22.111], [4.345, 0.687, 23.498], [5.326, 0.794, 19.736], [9.594, 4.19, 23.509], [2.875, 7.684, 22.105], [4.043, 9.979, 19.209], [3.772, 7.558, 16.126], [0.354, 0.7, 21.916], [1.141, 0.946, 17.852], [1.7, 5.939, 20.319], [4.346, 4.185, 23.503], [8.156, 2.2, 18.619], [5.257, 6.079, 16.762], [5.635, 2.439, 23.877], [9.032, 7.973, 19.095], [0.35, 4.188, 21.926], [9.595, 7.691, 23.498], [8.039, 6.114, 18.434], [0.762, 4.156, 19.697], [3.195, 2.433, 23.932], [4.706, 5.504, 18.624], [6.064, 8.322, 12.313], [0.386, 9.442, 23.86], [4.406, 4.439, 16.097], [1.763, 9.438, 22.393], [0.353, 7.686, 21.916], [2.879, 0.69, 22.107], [3.196, 9.435, 23.918], [9.1, 0.309, 19.105], [0.458, 0.799, 19.753], [5.762, 4.183, 19.76], [7.387, 4.078, 18.596], [8.445, 5.946, 23.931], [9.598, 0.691, 23.501], [5.606, 0.698, 21.918], [1.759, 2.438, 22.406], [5.953, 7.068, 14.865], [5.634, 9.438, 23.865], [4.508, 2.666, 18.958], [7.011, 5.94, 22.403], [0.352, 2.148, 16.498], [8.126, 4.191, 22.123], [0.069, 0.849, 14.999], [3.196, 5.94, 23.929], [7.719, 9.367, 18.484], [7.013, 9.442, 22.401], [1.686, 2.374, 20.352], [7.119, 5.527, 16.651], [9.439, 9.683, 15.01], [6.79, 2.361, 20.325], [4.344, 7.685, 23.493], [1.758, 5.935, 22.405], [8.448, 9.441, 23.929], [3.365, 3.098, 17.073], [0.385, 5.942, 23.877], [7.011, 2.441, 22.408], [6.625, 0.764, 18.134], [9.826, 2.686, 19.559], [6.648, 9.614, 20.217], [8.872, 2.444, 16.774], [6.865, 5.921, 20.259], [6.564, 7.673, 18.028], [1.189, 9.394, 20.161], [0.632, 9.056, 16.151], [8.447, 2.44, 23.937], [5.634, 5.939, 23.87], [0.387, 2.437, 23.88], [2.875, 4.186, 22.12], [8.166, 9.721, 16.48], [1.368, 7.412, 17.967], [2.809, 9.768, 17.228], [1.518, 3.733, 17.914], [4.603, 9.789, 14.74], [3.999, 1.39, 16.363], [0.623, 7.156, 16.151], [4.805, 7.138, 10.789], [4.748, 7.723, 19.776], [6.303, 0.785, 15.69], [8.143, 6.106, 14.644], [4.402, 7.99, 14.343], [1.906, 2.89, 15.547], [9.826, 5.585, 19.358], [8.062, 4.605, 11.748], [9.458, 6.485, 16.746], [2.712, 1.171, 14.017], [2.092, 10.102, 12.321]]}, "structure_after_r2SCAN": {"cell_angstrom": [10.5, 10.5, 29.0], "elements": "Si Si O O O O O Si O O Si O O O Si O O O Si O O Si Si O O O O Si O O O O Si O Si O Si O Si O O O O O Si O Si Si Si O O Si Si O O O O O O Si O O O O O Si O Si Si O Si O O O O Hf O Hf Hf Hf O O O O O O Hf Hf Hf O O O Hf Hf Hf O O O O O Hf O O O O Hf Hf O O Hf O Hf O O O Hf Hf O O O Hf Hf O O Hf O Hf Hf O Hf O Hf O O O O O O O O O O O O O O Sr O O O Te Sr Sr Sr Sr Te O O O O Sr O", "tags": "000111010100000011001001000110110001111011011111100000000101101100010110222122122112112112122112112122221111222212121212121111222122111111112222111111111111111111", "positions_angstrom": [[7.484, 8.54, 6.027], [7.099, 0.85, 6.016], [1.597, 6.34, 5.685], [6.584, 2.605, 10.684], [5.354, 4.692, 11.877], [8.17, 9.347, 11.148], [4.735, 9.194, 8.694], [1.69, 8.879, 11.411], [6.748, 2.186, 5.15], [0.202, 8.67, 10.762], [2.865, 2.581, 6.152], [6.34, 3.605, 7.26], [8.898, 7.745, 6.074], [1.711, 3.65, 5.716], [1.023, 4.974, 6.327], [5.766, 0.5, 6.916], [2.81, 5.097, 12.219], [9.678, 7.756, 14.287], [5.43, 6.338, 5.791], [4.28, 2.982, 5.512], [10.099, 0.689, 10.949], [6.027, 9.98, 8.166], [9.657, 0.68, 7.846], [10.292, 3.134, 11.163], [5.428, 6.012, 7.406], [2.886, 7.628, 7.642], [1.308, 4.886, 7.929], [3.844, 3.898, 11.775], [1.571, 6.096, 10.155], [9.919, 5.189, 6.135], [6.666, 0.335, 9.359], [0.062, 5.464, 12.228], [6.574, 5.019, 8.043], [10.076, 2.051, 8.64], [5.82, 3.424, 5.719], [1.808, 1.904, 9.969], [9.542, 9.752, 10.458], [3.824, 2.546, 12.509], [1.542, 6.001, 11.79], [6.456, 7.503, 5.361], [4.378, 1.347, 9.796], [9.705, 5.146, 9.727], [7.07, 8.876, 7.575], [1.958, 7.475, 12.253], [6.629, 4.16, 11.018], [6.461, 5.021, 9.639], [9.623, 4.576, 11.233], [5.839, 1.162, 10.497], [7.012, 9.569, 12.316], [3.097, 2.569, 7.752], [2.08, 8.963, 5.556], [1.762, 10.338, 6.386], [2.645, 7.499, 6.037], [8.332, 1.097, 7.036], [2.472, 10.2, 7.83], [7.482, 9.965, 5.216], [10.321, 6.966, 8.086], [2.734, 8.642, 10.086], [4.007, 6.961, 5.348], [0.504, 5.804, 8.996], [6.004, 0.321, 11.842], [2.395, 1.121, 5.632], [9.413, 9.938, 8.842], [3.629, 3.807, 10.115], [0.201, 0.15, 6.716], [9.241, 6.435, 6.964], [7.943, 5.784, 7.656], [0.217, 1.942, 10.166], [3.154, 8.936, 8.564], [7.725, 10.026, 13.677], [3.22, 2.408, 9.372], [5.884, 4.93, 5.063], [5.462, 3.971, 21.858], [5.465, 7.472, 21.851], [7.99, 0.478, 22.052], [0.257, 7.255, 19.683], [7.987, 7.476, 22.049], [4.206, 0.471, 23.435], [5.206, 0.577, 19.696], [9.456, 3.974, 23.447], [2.736, 7.468, 22.042], [3.915, 9.775, 19.157], [3.64, 7.419, 16.084], [0.215, 0.484, 21.854], [1.018, 0.777, 17.802], [1.557, 5.732, 20.256], [4.207, 3.97, 23.44], [8.028, 1.98, 18.565], [5.177, 5.916, 16.712], [5.496, 2.224, 23.815], [8.899, 7.752, 19.034], [0.212, 3.972, 21.864], [9.456, 7.475, 23.436], [7.916, 5.892, 18.389], [0.626, 3.947, 19.668], [3.056, 2.217, 23.87], [4.584, 5.278, 18.526], [6.104, 8.242, 12.256], [0.248, 9.226, 23.798], [4.295, 4.31, 15.985], [1.624, 9.222, 22.331], [0.214, 7.47, 21.853], [2.74, 0.475, 22.044], [3.057, 9.22, 23.856], [8.964, 0.091, 19.049], [0.317, 0.59, 19.707], [5.642, 3.963, 19.699], [7.253, 3.859, 18.517], [8.306, 5.73, 23.868], [9.459, 0.476, 23.438], [5.467, 0.482, 21.856], [1.62, 2.222, 22.344], [5.849, 6.973, 14.832], [5.495, 9.223, 23.802], [4.393, 2.469, 18.885], [6.872, 5.724, 22.34], [0.258, 2.037, 16.495], [7.987, 3.975, 22.061], [0.053, 0.718, 14.972], [3.057, 5.724, 23.866], [7.596, 9.154, 18.421], [6.874, 9.226, 22.339], [1.552, 2.162, 20.285], [7.017, 5.329, 16.563], [9.38, 9.572, 14.996], [6.66, 2.149, 20.253], [4.205, 7.469, 23.43], [1.62, 5.719, 22.343], [8.309, 9.225, 23.867], [3.27, 2.997, 17.029], [0.246, 5.726, 23.814], [6.872, 2.226, 22.346], [6.494, 0.548, 18.074], [9.693, 2.474, 19.493], [6.506, 9.399, 20.137], [8.747, 2.204, 16.71], [6.733, 5.71, 20.172], [6.423, 7.456, 17.946], [1.049, 9.18, 20.079], [0.509, 8.882, 16.158], [8.308, 2.224, 23.874], [5.496, 5.723, 23.807], [0.248, 2.221, 23.817], [2.736, 3.971, 22.058], [8.049, 9.517, 16.418], [1.275, 7.202, 17.926], [2.69, 9.652, 17.196], [1.389, 3.551, 17.871], [4.502, 9.668, 14.714], [3.881, 1.289, 16.292], [0.561, 6.992, 16.147], [4.684, 7.083, 10.949], [4.611, 7.514, 19.721], [6.218, 0.672, 15.675], [8.057, 6.094, 14.604], [4.294, 7.876, 14.355], [1.789, 2.813, 15.508], [9.696, 5.371, 19.275], [8.057, 4.569, 11.722], [9.379, 6.333, 16.656], [2.629, 1.109, 14.043], [2.057, 10.114, 12.246]]}, "run_times": ["melt and quench of 2 cells with the learned potential PET-MAD, 64 runs (162 atoms): 2,706 to 5,179 s each on 4 vCPUs (AMD EPYC, Intel Xeon).", "r²SCAN relaxation, 128 runs (162 atoms): 121 to 1,333 s each on 16 vCPUs (AMD EPYC, Intel Xeon).", "HSE06 single point, 4 runs (162 atoms): 609 to 1,243 s each on 16 vCPUs (AMD EPYC, Intel Xeon)."]}